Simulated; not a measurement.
{"formula": "Zr2Pd2Zn3", "space_group": "C2/m", "property": "orbital make-up of the electronic states", "method": {"name": "r²SCAN, with Löwdin's projections of the states", "program": "our DFT code", "known_error": "In our tests on 61 crystals, our DFT code and VASP agreed within 0.05 eV on a centre and 1 point on a share nine times in ten, but another choice of orbitals often changes a share by 10 to 60% of itself, and typically moves a centre by 0.1 eV, or by 0.3 for an early metal's d and 0.7 for a metal's p."}, "notes": ["Our DFT code projects the states on free atoms' orbitals, made orthogonal by Löwdin's method, and our own script averages over energy, so counts and shares are approximate.", "A shell's centre is the mean energy of the middle 80% of its filled states, over all its element's atoms, and its marks are the means around their 10% and 90% points. Its count includes its share of the bonds, so a formally empty shell has one too.", "In our tests against measurement (in arXiv:1505.05245 and arXiv:2007.11150), r²SCAN put the d states of Zn and Cd 1.6 to 3.2 eV too high.", "Energies are from the Fermi level, and states are counted down to −12 eV, or −17 for Zr 4d and Zn 3d. A shell may have gaps between its marks, so its centre is a mean and needn't be a level. Weight in a distant band can pull a mark far out, and the centre too.", "Densities of states are of both spins, and are converged to about 5%, except beside narrow peaks and in dips. Those at the Fermi level are averaged over about 0.1 eV, so beside a steep edge they take in its tail.", "The rest of the states lies in shells that aren't named, such as most elements' outer s, or in no orbital, as between the atoms. Most metals' empty p shells aren't projected on, so their neighbours' counts and shares take in part of that weight."], "structure": {"cell": {"a": 9.183, "b": 4.313, "c": 6.321, "beta": 110.39}, "sites": [["Zr", "4i", 0.3548, 0, 0.2355], ["Pd", "4i", 0.351, 0, 0.7953], ["Zn", "2a", 0, 0, 0], ["Zn", "4i", 0.1103, 0, 0.4316]], "relaxed_in": "r²SCAN", "starting_structure": "a calculated one from the Alexandria database"}, "values": {"filled_shells": {"Zr 4d": {"electrons_per_atom": 3.3, "centre_eV": -2.09, "lower_mark_eV": -5.5, "upper_mark_eV": -0.3}, "Pd 4d": {"electrons_per_atom": 9.3, "centre_eV": -3.81, "lower_mark_eV": -5.2, "upper_mark_eV": -2.6}, "Zn 3d": {"electrons_per_atom": 9.9, "centre_eV": -7.41, "lower_mark_eV": -7.8, "upper_mark_eV": -6.9}}, "states_at_the_fermi_level_per_eV_per_atom": 0.54, "mean_states_per_eV_per_atom_in_ranges_from_the_fermi_level": {"−1.5 to 0 eV": 0.56, "−0.3 to 0 eV": 0.62, "0 to 0.3 eV": 0.44, "0 to 1.5 eV": 0.52}, "shares_at_the_fermi_level_percent": {"Zr 4d": 60, "Pd 4d": 9, "Zn 3d": 1, "the rest": 31}, "states_at_the_fermi_level_per_eV_per_atom_of_its_element": {"Zr 4d": 1.14, "Pd 4d": 0.16, "Zn 3d": 0.012}}, "ground_state": {"method": "r²SCAN", "program": "our DFT code", "energy_above_hull_meV_per_atom": 19, "magnetic_order": "none"}, "notes_on_the_results": {"notes": ["Within 1.5 eV of the Fermi level the density of states, per eV and atom and averaged over about 0.1 eV, is highest (0.70) at the upper end of that range. Within 1.5 eV of the Fermi level it is lowest (0.40) at −1.45 eV."]}, "run_times": {"this_property": ["Our DFT code, r²SCAN single point with density of states (7 atoms, 486 k-points, 3,179-point k-mesh for the density of states): 31 s on 16 vCPUs (AMD EPYC)."]}}